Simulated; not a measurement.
{"formula": "Ce2NCl3", "space_group": "Ibam", "property": "altermagnetism and spin splitting", "method": {"name": "r²SCAN+U (U = 1 eV on Ce)", "program": "dft", "known_error": "Its classing of a given order agreed with a second analysis for all 137 antiferromagnets in our tests, so it is as sure as the calculated order and structure."}, "notes": ["These values belong to the calculated collinear order, which may well not be the real one, and another order would have others.", "The remaining notes are on the crystal's structure and ground state.", "In our tests on UO₂, CeO₂ and CeF₃, the gap in r²SCAN+U was about 1 to 3 eV too narrow (against the measured gaps in Chen and Kaltsoyannis, J. Phys. Chem. C 126, 11426, 2022; Lukens et al., Chemical Science, 2023; and Itoh et al., Journal of Luminescence, 2009).", "r²SCAN+U can choose the wrong magnetic order, or give one to a crystal that really has none."], "caution": "Some of these results are doubtful; see the notes after them.", "structure": {"cell": {"a": 6.892, "b": 13.721, "c": 6.112}, "sites": [["Ce", "8j", 0.1756, 0.0935, 0], ["N", "4a", 0, 0, 0.25], ["Cl", "4b", 0.5, 0, 0.25], ["Cl", "8j", 0.1851, 0.8021, 0]], "relaxed_in": "r²SCAN+U (U = 1 eV on Ce)", "starting_structure": "a measured one from the Crystallography Open Database"}, "values": {"is_altermagnet": false, "largest_spin_moment_within_a_sphere_μB": 0.94, "best_other_order_less_best_altermagnet_meV_per_magnetic_atom": -0.1}, "ground_state": {"method": "r²SCAN+U", "program": "dft", "energy_above_hull_meV_per_atom": 0, "magnetic_order": "antiferromagnetic", "kind_of_order_is_decided_in_this_method": false}, "notes_on_the_results": {"notes": ["In the calculated order, spins are opposed in all of the Ce–Ce pairs at 3.53 Å and in all at 3.90 Å. The real crystal's pattern can be another.", "It isn't an altermagnet, since an inversion takes one spin's atoms to the other's, which makes the two spins' bands the same at every k-point. Of the orders that were searched, the best altermagnet lies within 0.5 meV per Ce of it, which is too close to rank. That compares the best order of each sort on the structure and k-points of the search's rougher runs, and so leaves out what each gains by relaxing.", "The remaining notes are on the crystal's structure and ground state.", "The magnetic order is undecided, since the lowest states are too close to rank with confidence.", "The gap depends on the order: in r²SCAN+U and on the same k-points, another state, with a net moment of 1.0 μB per formula unit, has a gap that is 0.13 eV narrower."]}}